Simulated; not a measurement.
{"formula": "Ba2SrRe2N6", "space_group": "C2/m", "property": "Bader charges", "method": {"name": "r²SCAN, with Bader's analysis of the density", "program": "our DFT code", "known_error": "In our tests on over 100 crystals, our DFT code's and VASP's mean charges of an element differed by 0.01 e in the median, and by about 0.3 e at most, in perchlorates, where our DFT code's match a calculation with all the electrons."}, "notes": ["A Bader charge is not an oxidation state: in a salt it's usually smaller, and in an alloy it also counts how the atoms share the space.", "Our own script averages the atoms' charges, and gives any maximum of the density on a bond between two like atoms of a non-metal or metalloid to those atoms.", "The values leave out spin–orbit coupling.", "The remaining notes are on the crystal's structure and ground state.", "The gap in r²SCAN is typically 20 to 30% too narrow, by our tests."], "values": {"mean_charges_e": {"Ba": 1.54, "Sr": 1.59, "Re": 1.71, "N": -1.35}, "mean_basin_volumes_Å3": {"Ba": 26.1, "Sr": 17.4, "Re": 16.0, "N": 18.7}}, "structure": {"cell": {"a": 10.943, "b": 6.276, "c": 7.351, "beta": 122.05}, "sites": [["Ba", "4i", 0.2104, 0, 0.691], ["Sr", "2a", 0, 0, 0], ["Re", "4i", 0.4705, 0, 0.3008], ["N", "4i", 0.28, 0, 0.1308], ["N", "8j", 0.0607, 0.2659, 0.299]], "relaxed_in": "r²SCAN", "starting_structure": "a calculated one from the Alexandria database"}, "ground_state": {"method": "r²SCAN", "program": "our DFT code", "energy_above_hull_meV_per_atom": 0, "magnetic_order": "none"}, "run_times": {"this_property": ["Our DFT code, r²SCAN single point with Bader charges (11 atoms, 180 k-points): 22 s on 4 vCPUs (Intel Xeon)."]}}